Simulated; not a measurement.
{"material": "amorphous Si₀.₉B₀.₁O₀.₇₈N₀.₇₈ on 4H-SiC", "family": "amorphous insulators on GaN and silicon carbide", "design": {"channel": "4H-SiC", "host": "Si", "guest": "B", "share": 0.1, "nitrogen": 0.5}, "what": "one periodic stack of amorphous Si₀.₉B₀.₁O₀.₇₈N₀.₇₈ and 4H-SiC(0001), with two interfaces", "formula": "B5C120H24N43O43Si164", "method": "Quenched from the melt with the learned potential PET-MAD, and partly relaxed in r²SCAN with the channel's inner planes held. The barriers use this stack's line-up, HSE06 edges for the channel, and dielectric-dependent PBE0 edges for the vibrating glass. The channel is two mirrored halves, whose backs are capped with hydrogen and face each other across a gap.", "check_against_measurements": {"summary": "Barriers for holes were compared with 18 photoemission values from three groups, mostly of simple oxides on GaN. A change of insulator within one group's values was 0.63 eV off, against 1.03 eV for predicting no change, but among the metal oxides alone it was hardly better than predicting no change. Barriers for electrons failed the same check (1.6 eV off, no better than no change), and oxynitrides, the interface's own dipole and the other properties are unchecked.", "properties": {"barrier for holes": {"bar": "missed, with an error in a change of 0.63 eV, where 0.5 was allowed and predicting no change gives 1.03", "least_change_taken_as_resolved": "0.65 eV"}}, "failed": {"barrier for electrons": "an error in a change of 1.63 eV, against a bar of 0.50 and 1.60 for predicting no change"}}, "known_limit": "Against 12 measured cases on GaN and SiC, ten of this method's conduction edges were within about 0.8 eV, as often high as low. MgO's was about 3 eV too low, and that of an oxide of Al and Ti 1.5 eV too high. So a change in the barrier for electrons between insulators was no better than predicting none.", "caveats": ["By our own rule, a cell is partly crystallised if its cations' strongest Bragg peak is over half a perfect crystal's. Glassy ones have 0.15 to 0.4 of it, and some lie between.", "The hybrid's gaps of these glasses can miss those of real films by about 2 eV either way. Silica's is 9.9 eV against a measured 8.9 (Afanas'ev and Stesmans, 2000), and MgO's barriers on GaN are 2.3 eV for holes and 0.1 for electrons, against a measured 1.2 and 2.8 (Supardan and colleagues, 2019)."], "against_photoemission": "This very pair wasn't compared. In the check's SiO₂ on 4H-SiC, the insulator's conduction edge over the channel's valence edge is 0.13 eV above one group's measured value, and the barrier for holes is 0.88 eV above one group's measured value. Nitrogen moves the valence edge, and this design may miss by another amount.", "quench_ps": 13.8, "partly_crystallised": false, "strongest_bragg_peak_of_the_cations": 0.249, "barriers_ev": {"electrons": 1.425, "holes": 1.432}, "r2scan_gap_at_one_k_point_ev": 0.019, "largest_force_left_ev_angstrom": 0.933, "structure_from_learned_potential": {"lattice_angstrom": [[9.228, 5.328, 0.0], [-9.228, 5.328, 0.0], [0.0, 0.0, 45.717]], "sites_fractional": [["Si", 0.0067, 0.5024, 0.5999], ["Si", 0.1658, 0.8392, 0.5994], ["Si", 0.9967, 0.0003, 0.6031], ["Si", 0.1529, 0.3247, 0.6008], ["Si", 0.3334, 0.6764, 0.6003], ["Si", 0.3325, 0.1733, 0.5986], ["Si", 0.4953, 0.5045, 0.5996], ["Si", 0.6646, 0.8456, 0.6014], ["Si", 0.4991, 0.007, 0.5976], ["Si", 0.659, 0.3373, 0.6016], ["Si", 0.8294, 0.6671, 0.6019], ["Si", 0.8288, 0.1715, 0.5975], ["C", 0.1663, 0.6723, 0.5857], ["C", 0.3315, 0.0055, 0.5851], ["C", 0.1623, 0.1654, 0.5865], ["C", 0.3249, 0.5009, 0.5882], ["C", 0.4985, 0.8376, 0.5851], ["C", 0.4986, 0.3398, 0.5849], ["C", 0.664, 0.6735, 0.588], ["C", 0.8337, 0.004, 0.5866], ["C", 0.6631, 0.1736, 0.5851], ["C", 0.8328, 0.5005, 0.5884], ["C", 0.9962, 0.8342, 0.5872], ["C", 0.9968, 0.3341, 0.5843], ["Si", 0.1665, 0.6677, 0.5445], ["Si", 0.3329, 0.0009, 0.5441], ["Si", 0.1652, 0.1659, 0.5449], ["Si", 0.3313, 0.4999, 0.5453], ["Si", 0.4998, 0.8335, 0.5443], ["Si", 0.5002, 0.3344, 0.5442], ["Si", 0.6665, 0.6685, 0.5454], ["Si", 0.834, 0.0002, 0.545], ["Si", 0.666, 0.1685, 0.5441], ["Si", 0.8331, 0.4997, 0.5455], ["Si", 0.9991, 0.8334, 0.5453], ["Si", 0.9997, 0.3333, 0.5439], ["C", 0.1667, 0.5, 0.5307], ["C", 0.3333, 0.8333, 0.5307], ["C", 0.1667, 1.0, 0.5307], ["C", 0.3333, 0.3333, 0.5307], ["C", 0.5, 0.6667, 0.5307], ["C", 0.5, 0.1667, 0.5307], ["C", 0.6667, 0.5, 0.5307], ["C", 0.8333, 0.8333, 0.5307], ["C", 0.6667, 1.0, 0.5307], ["C", 0.8333, 0.3333, 0.5307], ["C", 0.0, 0.6667, 0.5307], ["C", 0.0, 0.1667, 0.5307], ["Si", 0.1667, 0.5, 0.4893], ["Si", 0.3333, 0.8333, 0.4893], ["Si", 0.1667, 1.0, 0.4893], ["Si", 0.3333, 0.3333, 0.4893], ["Si", 0.5, 0.6667, 0.4893], ["Si", 0.5, 0.1667, 0.4893], ["Si", 0.6667, 0.5, 0.4893], ["Si", 0.8333, 0.8333, 0.4893], ["Si", 0.6667, 1.0, 0.4893], ["Si", 0.8333, 0.3333, 0.4893], ["Si", 0.0, 0.6667, 0.4893], ["Si", 0.0, 0.1667, 0.4893], ["C", 0.1667, 0.6667, 0.4755], ["C", 0.3333, 0.0, 0.4755], ["C", 0.1667, 0.1667, 0.4755], ["C", 0.3333, 0.5, 0.4755], ["C", 0.5, 0.8333, 0.4755], ["C", 0.5, 0.3333, 0.4755], ["C", 0.6667, 0.6667, 0.4755], ["C", 0.8333, 0.0, 0.4755], ["C", 0.6667, 0.1667, 0.4755], ["C", 0.8333, 0.5, 0.4755], ["C", 0.0, 0.8333, 0.4755], ["C", 0.0, 0.3333, 0.4755], ["Si", 0.1667, 0.6667, 0.4342], ["Si", 0.3333, 0.0, 0.4342], ["Si", 0.1667, 0.1667, 0.4342], ["Si", 0.3333, 0.5, 0.4342], ["Si", 0.5, 0.8333, 0.4342], ["Si", 0.5, 0.3333, 0.4342], ["Si", 0.6667, 0.6667, 0.4342], ["Si", 0.8333, 0.0, 0.4342], ["Si", 0.6667, 0.1667, 0.4342], ["Si", 0.8333, 0.5, 0.4342], ["Si", 0.0, 0.8333, 0.4342], ["Si", 0.0, 0.3333, 0.4342], ["C", 1.0, 0.5, 0.4206], ["C", 0.1667, 0.8333, 0.4206], ["C", 0.0, 0.0, 0.4206], ["C", 0.1667, 0.3333, 0.4206], ["C", 0.3333, 0.6667, 0.4206], ["C", 0.3333, 0.1667, 0.4206], ["C", 0.5, 0.5, 0.4206], ["C", 0.6667, 0.8333, 0.4206], ["C", 0.5, 1.0, 0.4206], ["C", 0.6667, 0.3333, 0.4206], ["C", 0.8333, 0.6667, 0.4206], ["C", 0.8333, 0.1667, 0.4206], ["Si", 1.0, 0.5, 0.3791], ["Si", 0.1667, 0.8333, 0.3791], ["Si", 0.0, 0.0, 0.3791], ["Si", 0.1667, 0.3333, 0.3791], ["Si", 0.3333, 0.6667, 0.3791], ["Si", 0.3333, 0.1667, 0.3791], ["Si", 0.5, 0.5, 0.3791], ["Si", 0.6667, 0.8333, 0.3791], ["Si", 0.5, 1.0, 0.3791], ["Si", 0.6667, 0.3333, 0.3791], ["Si", 0.8333, 0.6667, 0.3791], ["Si", 0.8333, 0.1667, 0.3791], ["C", 0.1667, 0.6667, 0.3653], ["C", 0.3333, 0.0, 0.3653], ["C", 0.1667, 0.1667, 0.3653], ["C", 0.3333, 0.5, 0.3653], ["C", 0.5, 0.8333, 0.3653], ["C", 0.5, 0.3333, 0.3653], ["C", 0.6667, 0.6667, 0.3653], ["C", 0.8333, 0.0, 0.3653], ["C", 0.6667, 0.1667, 0.3653], ["C", 0.8333, 0.5, 0.3653], ["C", 0.0, 0.8333, 0.3653], ["C", 0.0, 0.3333, 0.3653], ["H", 0.1667, 0.6667, 0.3419], ["H", 0.3333, 0.0, 0.3419], ["H", 0.1667, 0.1667, 0.3419], ["H", 0.3333, 0.5, 0.3419], ["H", 0.5, 0.8333, 0.3419], ["H", 0.5, 0.3333, 0.3419], ["H", 0.6667, 0.6667, 0.3419], ["H", 0.8333, 0.0, 0.3419], ["H", 0.6667, 0.1667, 0.3419], ["H", 0.8333, 0.5, 0.3419], ["H", 0.0, 0.8333, 0.3419], ["H", 0.0, 0.3333, 0.3419], ["Si", 0.9942, 0.5017, 0.0], ["Si", 0.1858, 0.8326, 0.9999], ["Si", 0.0104, 0.0008, 0.9985], ["Si", 0.168, 0.3421, 0.9997], ["Si", 0.3355, 0.6591, 1.0], ["Si", 0.3363, 0.1683, 0.9985], ["Si", 0.5037, 0.5, 0.0008], ["Si", 0.6753, 0.8341, 0.9997], ["Si", 0.5204, 0.0037, 0.9974], ["Si", 0.6731, 0.342, 0.0005], ["Si", 0.8365, 0.6702, 0.9998], ["Si", 0.8409, 0.1705, 0.0039], ["C", 0.169, 0.6619, 0.0141], ["C", 0.3465, 0.0052, 0.0125], ["C", 0.1702, 0.1712, 0.0123], ["C", 0.3356, 0.4983, 0.0153], ["C", 0.5043, 0.8309, 0.0124], ["C", 0.5016, 0.3306, 0.0141], ["C", 0.6722, 0.6707, 0.0147], ["C", 0.8417, 0.0016, 0.0142], ["C", 0.6739, 0.1721, 0.0143], ["C", 0.8352, 0.5067, 0.0154], ["C", 0.0117, 0.8353, 0.0128], ["C", 0.0021, 0.3376, 0.0152], ["Si", 0.1665, 0.6654, 0.0549], ["Si", 0.3366, 0.0014, 0.0543], ["Si", 0.1672, 0.1676, 0.0542], ["Si", 0.3333, 0.4994, 0.0554], ["Si", 0.5004, 0.8329, 0.0543], ["Si", 0.4997, 0.3323, 0.0549], ["Si", 0.6676, 0.6676, 0.0551], ["Si", 0.8353, 0.9998, 0.0552], ["Si", 0.6666, 0.1672, 0.0552], ["Si", 0.8336, 0.5016, 0.0555], ["Si", 0.0024, 0.8335, 0.0544], ["Si", 0.0005, 0.3345, 0.0557], ["C", 0.1667, 0.5, 0.0687], ["C", 0.3333, 0.8333, 0.0687], ["C", 0.1667, 1.0, 0.0687], ["C", 0.3333, 0.3333, 0.0687], ["C", 0.5, 0.6667, 0.0687], ["C", 0.5, 0.1667, 0.0687], ["C", 0.6667, 0.5, 0.0687], ["C", 0.8333, 0.8333, 0.0687], ["C", 0.6667, 1.0, 0.0687], ["C", 0.8333, 0.3333, 0.0687], ["C", 0.0, 0.6667, 0.0687], ["C", 0.0, 0.1667, 0.0687], ["Si", 0.1667, 0.5, 0.1101], ["Si", 0.3333, 0.8333, 0.1101], ["Si", 0.1667, 1.0, 0.1101], ["Si", 0.3333, 0.3333, 0.1101], ["Si", 0.5, 0.6667, 0.1101], ["Si", 0.5, 0.1667, 0.1101], ["Si", 0.6667, 0.5, 0.1101], ["Si", 0.8333, 0.8333, 0.1101], ["Si", 0.6667, 1.0, 0.1101], ["Si", 0.8333, 0.3333, 0.1101], ["Si", 0.0, 0.6667, 0.1101], ["Si", 0.0, 0.1667, 0.1101], ["C", 0.1667, 0.6667, 0.1239], ["C", 0.3333, 0.0, 0.1239], ["C", 0.1667, 0.1667, 0.1239], ["C", 0.3333, 0.5, 0.1239], ["C", 0.5, 0.8333, 0.1239], ["C", 0.5, 0.3333, 0.1239], ["C", 0.6667, 0.6667, 0.1239], ["C", 0.8333, 0.0, 0.1239], ["C", 0.6667, 0.1667, 0.1239], ["C", 0.8333, 0.5, 0.1239], ["C", 0.0, 0.8333, 0.1239], ["C", 0.0, 0.3333, 0.1239], ["Si", 0.1667, 0.6667, 0.1652], ["Si", 0.3333, 0.0, 0.1652], ["Si", 0.1667, 0.1667, 0.1652], ["Si", 0.3333, 0.5, 0.1652], ["Si", 0.5, 0.8333, 0.1652], ["Si", 0.5, 0.3333, 0.1652], ["Si", 0.6667, 0.6667, 0.1652], ["Si", 0.8333, 0.0, 0.1652], ["Si", 0.6667, 0.1667, 0.1652], ["Si", 0.8333, 0.5, 0.1652], ["Si", 0.0, 0.8333, 0.1652], ["Si", 0.0, 0.3333, 0.1652], ["C", 1.0, 0.5, 0.1789], ["C", 0.1667, 0.8333, 0.1789], ["C", 0.0, 0.0, 0.1789], ["C", 0.1667, 0.3333, 0.1789], ["C", 0.3333, 0.6667, 0.1789], ["C", 0.3333, 0.1667, 0.1789], ["C", 0.5, 0.5, 0.1789], ["C", 0.6667, 0.8333, 0.1789], ["C", 0.5, 1.0, 0.1789], ["C", 0.6667, 0.3333, 0.1789], ["C", 0.8333, 0.6667, 0.1789], ["C", 0.8333, 0.1667, 0.1789], ["Si", 1.0, 0.5, 0.2203], ["Si", 0.1667, 0.8333, 0.2203], ["Si", 0.0, 0.0, 0.2203], ["Si", 0.1667, 0.3333, 0.2203], ["Si", 0.3333, 0.6667, 0.2203], ["Si", 0.3333, 0.1667, 0.2203], ["Si", 0.5, 0.5, 0.2203], ["Si", 0.6667, 0.8333, 0.2203], ["Si", 0.5, 1.0, 0.2203], ["Si", 0.6667, 0.3333, 0.2203], ["Si", 0.8333, 0.6667, 0.2203], ["Si", 0.8333, 0.1667, 0.2203], ["C", 0.1667, 0.6667, 0.2341], ["C", 0.3333, 0.0, 0.2341], ["C", 0.1667, 0.1667, 0.2341], ["C", 0.3333, 0.5, 0.2341], ["C", 0.5, 0.8333, 0.2341], ["C", 0.5, 0.3333, 0.2341], ["C", 0.6667, 0.6667, 0.2341], ["C", 0.8333, 0.0, 0.2341], ["C", 0.6667, 0.1667, 0.2341], ["C", 0.8333, 0.5, 0.2341], ["C", 0.0, 0.8333, 0.2341], ["C", 0.0, 0.3333, 0.2341], ["H", 0.1667, 0.6667, 0.2575], ["H", 0.3333, 0.0, 0.2575], ["H", 0.1667, 0.1667, 0.2575], ["H", 0.3333, 0.5, 0.2575], ["H", 0.5, 0.8333, 0.2575], ["H", 0.5, 0.3333, 0.2575], ["H", 0.6667, 0.6667, 0.2575], ["H", 0.8333, 0.0, 0.2575], ["H", 0.6667, 0.1667, 0.2575], ["H", 0.8333, 0.5, 0.2575], ["H", 0.0, 0.8333, 0.2575], ["H", 0.0, 0.3333, 0.2575], ["Si", 0.8477, 0.837, 0.9465], ["Si", 0.3, 0.4037, 0.7008], ["O", 0.5911, 0.8278, 0.8855], ["O", 0.2452, 0.4716, 0.6761], ["Si", 0.3487, 0.1822, 0.7942], ["Si", 0.1749, 0.0445, 0.9397], ["Si", 0.0942, 0.93, 0.7684], ["Si", 0.9727, 0.3415, 0.9503], ["N", 0.9783, 0.0019, 0.7633], ["B", 0.2403, 0.5101, 0.9487], ["Si", 0.1237, 0.6717, 0.7452], ["N", 0.8639, 0.1934, 0.8624], ["Si", 0.9911, 0.8782, 0.8332], ["B", 0.9174, 0.9344, 0.6687], ["Si", 0.9755, 0.5014, 0.6944], ["N", 0.4264, 0.542, 0.7234], ["N", 0.6539, 0.4484, 0.9197], ["O", 0.6816, 0.1986, 0.754], ["N", 0.425, 0.342, 0.6874], ["O", 0.3068, 0.1427, 0.9629], ["N", 0.5048, 0.8096, 0.8232], ["Si", 0.4777, 0.3433, 0.6492], ["Si", 0.9523, 0.6124, 0.8813], ["Si", 0.6679, 0.0344, 0.6502], ["Si", 0.8234, 0.6596, 0.6732], ["O", 0.6648, 0.8852, 0.6366], ["O", 0.2481, 0.0801, 0.7672], ["N", 0.3354, 0.7049, 0.6385], ["Si", 0.6818, 0.7478, 0.892], ["N", 0.4536, 0.9446, 0.8671], ["Si", 0.8829, 0.2831, 0.8293], ["N", 0.0081, 0.2303, 0.818], ["Si", 0.4282, 0.6385, 0.8052], ["N", 0.8545, 0.8543, 0.9086], ["O", 0.6574, 0.2355, 0.8891], ["N", 0.1919, 0.8589, 0.6373], ["O", 0.2507, 0.8254, 0.9676], ["O", 0.0744, 0.5553, 0.8784], ["Si", 0.2944, 0.2772, 0.8904], ["N", 0.1602, 0.3235, 0.8757], ["Si", 0.4927, 0.9954, 0.7048], ["O", 0.2303, 0.0408, 0.6813], ["O", 0.6101, 0.411, 0.7335], ["N", 0.0155, 0.0245, 0.8547], ["O", 0.4849, 0.4873, 0.6356], ["Si", 0.8386, 0.9557, 0.7867], ["B", 0.286, 0.8646, 0.9388], ["N", 0.8224, 0.8374, 0.813], ["O", 0.3442, 0.1975, 0.6346], ["Si", 0.1646, 0.3352, 0.7979], ["N", 0.1939, 0.228, 0.718], ["B", 0.7545, 0.1237, 0.7563], ["N", 0.2469, 0.5163, 0.8094], ["Si", 0.103, 0.4333, 0.8945], ["O", 0.1059, 0.2849, 0.636], ["Si", 0.7853, 0.2009, 0.8952], ["N", 0.7102, 0.8699, 0.9622], ["O", 0.224, 0.7528, 0.8281], ["Si", 0.0176, 0.9422, 0.8872], ["N", 0.8585, 0.1328, 0.7348], ["O", 0.359, 0.8858, 0.6844], ["O", 0.9586, 0.3431, 0.6847], ["O", 0.727, 0.2781, 0.8224], ["N", 0.5589, 0.8927, 0.7246], ["Si", 0.1073, 0.9252, 0.6585], ["O", 0.2799, 0.6973, 0.7345], ["O", 0.2205, 0.5281, 0.92], ["O", 0.5745, 0.6377, 0.9159], ["N", 0.1545, 0.0972, 0.9054], ["Si", 0.8089, 0.5171, 0.943], ["N", 0.6532, 0.079, 0.6858], ["N", 0.006, 0.792, 0.866], ["N", 0.0049, 0.9861, 0.6405], ["Si", 0.2713, 0.9079, 0.8117], ["Si", 0.5198, 0.921, 0.8986], ["N", 0.7874, 0.4849, 0.866], ["O", 0.8165, 0.6539, 0.637], ["N", 0.0931, 0.8761, 0.8042], ["Si", 0.5624, 0.2503, 0.7464], ["O", 0.6908, 0.3638, 0.9659], ["Si", 0.0225, 0.1877, 0.8547], ["N", 0.8295, 0.6754, 0.9622], ["Si", 0.973, 0.3089, 0.6497], ["Si", 0.0361, 0.1676, 0.741], ["O", 0.9922, 0.5305, 0.7297], ["Si", 0.1963, 0.5742, 0.6575], ["Si", 0.5656, 0.5037, 0.7106], ["O", 0.8495, 0.5241, 0.6823], ["O", 0.3294, 0.6311, 0.9648], ["Si", 0.6956, 0.6623, 0.8254], ["N", 0.505, 0.0092, 0.6352], ["N", 0.0413, 0.4835, 0.6362], ["O", 0.1002, 0.8151, 0.7458], ["O", 0.1052, 0.3046, 0.7644], ["N", 0.5014, 0.496, 0.966], ["N", 0.6776, 0.6342, 0.6908], ["N", 0.6783, 0.0494, 0.9173], ["Si", 0.1352, 0.5929, 0.8115], ["O", 0.6238, 0.3399, 0.6379], ["O", 0.6966, 0.6859, 0.8604], ["Si", 0.7432, 0.0121, 0.7067], ["O", 0.7646, 0.5658, 0.8131], ["O", 0.1099, 0.633, 0.7793], ["O", 0.2067, 0.9178, 0.9265], ["O", 0.4018, 0.9327, 0.7875], ["N", 0.4425, 0.1211, 0.7215], ["O", 0.3505, 0.3675, 0.9211], ["Si", 0.3167, 0.165, 0.7041], ["Si", 0.8027, 0.4556, 0.8301], ["N", 0.8473, 0.9897, 0.6845], ["N", 0.8168, 0.18, 0.6352], ["Si", 0.3501, 0.8692, 0.649], ["O", 0.341, 0.0784, 0.8217], ["N", 0.1403, 0.3702, 0.9632], ["N", 0.0138, 0.9806, 0.9604], ["N", 0.9582, 0.4829, 0.9632], ["O", 0.1344, 0.6311, 0.6836], ["N", 0.4508, 0.3135, 0.8743], ["N", 0.9715, 0.4715, 0.8249], ["O", 0.4002, 0.8614, 0.9257], ["O", 0.2813, 0.2824, 0.8045], ["O", 0.9328, 0.6125, 0.9164], ["Si", 0.5184, 0.4794, 0.931], ["B", 0.4796, 0.8732, 0.847], ["O", 0.8413, 0.1741, 0.9662], ["Si", 0.6778, 0.0118, 0.953], ["N", 0.7176, 0.017, 0.7818], ["Si", 0.4403, 0.7095, 0.7355], ["Si", 0.6211, 0.3678, 0.8857], ["N", 0.9425, 0.3159, 0.9142], ["O", 0.5303, 0.5738, 0.8144], ["Si", 0.5309, 0.8909, 0.7885], ["N", 0.9631, 0.829, 0.6811], ["N", 0.4836, 0.7275, 0.7724], ["O", 0.5054, 0.2634, 0.7792]]}, "structure_after_r2scan": {"lattice_angstrom": [[9.228, 5.328, 0.0], [-9.228, 5.328, 0.0], [0.0, 0.0, 45.717]], "sites_fractional": [["Si", 0.0079, 0.4997, 0.5997], ["Si", 0.1672, 0.8365, 0.5989], ["Si", 0.9985, 0.9988, 0.6018], ["Si", 0.1536, 0.3225, 0.6001], ["Si", 0.3342, 0.6731, 0.5998], ["Si", 0.3333, 0.1712, 0.5981], ["Si", 0.4957, 0.5014, 0.5994], ["Si", 0.6654, 0.8431, 0.6006], ["Si", 0.4995, 0.0041, 0.5973], ["Si", 0.6595, 0.3345, 0.601], ["Si", 0.8295, 0.6641, 0.6014], ["Si", 0.8297, 0.1692, 0.5971], ["C", 0.1671, 0.67, 0.5855], ["C", 0.3323, 0.0036, 0.5849], ["C", 0.1637, 0.1638, 0.5859], ["C", 0.326, 0.4985, 0.588], ["C", 0.499, 0.8352, 0.5847], ["C", 0.4991, 0.3376, 0.5846], ["C", 0.6644, 0.6709, 0.5878], ["C", 0.8348, 0.0022, 0.5861], ["C", 0.6636, 0.171, 0.585], ["C", 0.8336, 0.4984, 0.5882], ["C", 0.9967, 0.8315, 0.587], ["C", 0.9971, 0.332, 0.5839], ["Si", 0.1665, 0.6672, 0.5444], ["Si", 0.3332, 0.0007, 0.544], ["Si", 0.1656, 0.1658, 0.5446], ["Si", 0.3314, 0.4994, 0.5452], ["Si", 0.4997, 0.833, 0.5441], ["Si", 0.5002, 0.334, 0.544], ["Si", 0.6664, 0.6679, 0.5453], ["Si", 0.8342, 1.0, 0.5447], ["Si", 0.666, 0.168, 0.544], ["Si", 0.8333, 0.4991, 0.5454], ["Si", 0.9992, 0.8328, 0.545], ["Si", 0.9995, 0.3329, 0.5437], ["C", 0.1667, 0.5, 0.5307], ["C", 0.3333, 0.8333, 0.5307], ["C", 0.1667, 1.0, 0.5307], ["C", 0.3333, 0.3333, 0.5307], ["C", 0.5, 0.6667, 0.5307], ["C", 0.5, 0.1667, 0.5307], ["C", 0.6667, 0.5, 0.5307], ["C", 0.8333, 0.8333, 0.5307], ["C", 0.6667, 1.0, 0.5307], ["C", 0.8333, 0.3333, 0.5307], ["C", 0.0, 0.6667, 0.5307], ["C", 0.0, 0.1667, 0.5307], ["Si", 0.1667, 0.5, 0.4893], ["Si", 0.3333, 0.8333, 0.4893], ["Si", 0.1667, 1.0, 0.4893], ["Si", 0.3333, 0.3333, 0.4893], ["Si", 0.5, 0.6667, 0.4893], ["Si", 0.5, 0.1667, 0.4893], ["Si", 0.6667, 0.5, 0.4893], ["Si", 0.8333, 0.8333, 0.4893], ["Si", 0.6667, 1.0, 0.4893], ["Si", 0.8333, 0.3333, 0.4893], ["Si", 0.0, 0.6667, 0.4893], ["Si", 0.0, 0.1667, 0.4893], ["C", 0.1667, 0.6667, 0.4755], ["C", 0.3333, 0.0, 0.4755], ["C", 0.1667, 0.1667, 0.4755], ["C", 0.3333, 0.5, 0.4755], ["C", 0.5, 0.8333, 0.4755], ["C", 0.5, 0.3333, 0.4755], ["C", 0.6667, 0.6667, 0.4755], ["C", 0.8333, 0.0, 0.4755], ["C", 0.6667, 0.1667, 0.4755], ["C", 0.8333, 0.5, 0.4755], ["C", 0.0, 0.8333, 0.4755], ["C", 0.0, 0.3333, 0.4755], ["Si", 0.1667, 0.6667, 0.4342], ["Si", 0.3333, 0.0, 0.4342], ["Si", 0.1667, 0.1667, 0.4342], ["Si", 0.3333, 0.5, 0.4342], ["Si", 0.5, 0.8333, 0.4342], ["Si", 0.5, 0.3333, 0.4342], ["Si", 0.6667, 0.6667, 0.4342], ["Si", 0.8333, 0.0, 0.4342], ["Si", 0.6667, 0.1667, 0.4342], ["Si", 0.8333, 0.5, 0.4342], ["Si", 0.0, 0.8333, 0.4342], ["Si", 0.0, 0.3333, 0.4342], ["C", 1.0, 0.5, 0.4206], ["C", 0.1667, 0.8333, 0.4206], ["C", 0.0, 0.0, 0.4206], ["C", 0.1667, 0.3333, 0.4206], ["C", 0.3333, 0.6667, 0.4206], ["C", 0.3333, 0.1667, 0.4206], ["C", 0.5, 0.5, 0.4206], ["C", 0.6667, 0.8333, 0.4206], ["C", 0.5, 1.0, 0.4206], ["C", 0.6667, 0.3333, 0.4206], ["C", 0.8333, 0.6667, 0.4206], ["C", 0.8333, 0.1667, 0.4206], ["Si", 1.0, 0.5, 0.3791], ["Si", 0.1667, 0.8333, 0.3791], ["Si", 0.0, 0.0, 0.3791], ["Si", 0.1667, 0.3333, 0.3791], ["Si", 0.3333, 0.6667, 0.3791], ["Si", 0.3333, 0.1667, 0.3791], ["Si", 0.5, 0.5, 0.3791], ["Si", 0.6667, 0.8333, 0.3791], ["Si", 0.5, 1.0, 0.3791], ["Si", 0.6667, 0.3333, 0.3791], ["Si", 0.8333, 0.6667, 0.3791], ["Si", 0.8333, 0.1667, 0.3791], ["C", 0.1667, 0.6667, 0.3653], ["C", 0.3333, 0.0, 0.3653], ["C", 0.1667, 0.1667, 0.3653], ["C", 0.3333, 0.5, 0.3653], ["C", 0.5, 0.8333, 0.3653], ["C", 0.5, 0.3333, 0.3653], ["C", 0.6667, 0.6667, 0.3653], ["C", 0.8333, 0.0, 0.3653], ["C", 0.6667, 0.1667, 0.3653], ["C", 0.8333, 0.5, 0.3653], ["C", 0.0, 0.8333, 0.3653], ["C", 0.0, 0.3333, 0.3653], ["H", 0.1667, 0.6667, 0.3419], ["H", 0.3333, 0.0, 0.3419], ["H", 0.1667, 0.1667, 0.3419], ["H", 0.3333, 0.5, 0.3419], ["H", 0.5, 0.8333, 0.3419], ["H", 0.5, 0.3333, 0.3419], ["H", 0.6667, 0.6667, 0.3419], ["H", 0.8333, 0.0, 0.3419], ["H", 0.6667, 0.1667, 0.3419], ["H", 0.8333, 0.5, 0.3419], ["H", 0.0, 0.8333, 0.3419], ["H", 0.0, 0.3333, 0.3419], ["Si", 0.9901, 0.4978, 0.9996], ["Si", 0.181, 0.8295, 0.9997], ["Si", 0.0036, 0.9969, 0.9985], ["Si", 0.1624, 0.3368, 0.9994], ["Si", 0.3309, 0.6567, 0.9994], ["Si", 0.3304, 0.1627, 0.9984], ["Si", 0.5003, 0.4979, 0.9998], ["Si", 0.6692, 0.8307, 0.9994], ["Si", 0.5137, 0.0002, 0.9978], ["Si", 0.6689, 0.3381, 0.0001], ["Si", 0.8323, 0.6671, 0.9997], ["Si", 0.8349, 0.1663, 0.0034], ["C", 0.1651, 0.6591, 0.0136], ["C", 0.3417, 0.0019, 0.0124], ["C", 0.1657, 0.1674, 0.0119], ["C", 0.332, 0.4953, 0.0143], ["C", 0.4994, 0.8277, 0.0122], ["C", 0.4972, 0.3283, 0.013], ["C", 0.6682, 0.6674, 0.0142], ["C", 0.8363, 0.9983, 0.0137], ["C", 0.6694, 0.1691, 0.0139], ["C", 0.8315, 0.5032, 0.0149], ["C", 0.0076, 0.8325, 0.0123], ["C", 0.9975, 0.3335, 0.0147], ["Si", 0.1657, 0.6647, 0.0549], ["Si", 0.3358, 0.0009, 0.0544], ["Si", 0.1664, 0.1671, 0.0543], ["Si", 0.333, 0.4988, 0.0551], ["Si", 0.4994, 0.832, 0.0544], ["Si", 0.4989, 0.3318, 0.0545], ["Si", 0.6666, 0.6669, 0.0551], ["Si", 0.8343, 0.9995, 0.0552], ["Si", 0.6662, 0.1671, 0.0552], ["Si", 0.8331, 0.5011, 0.0554], ["Si", 0.0016, 0.8327, 0.0544], ["Si", 0.9995, 0.3337, 0.0556], ["C", 0.1667, 0.5, 0.0687], ["C", 0.3333, 0.8333, 0.0687], ["C", 0.1667, 1.0, 0.0687], ["C", 0.3333, 0.3333, 0.0687], ["C", 0.5, 0.6667, 0.0687], ["C", 0.5, 0.1667, 0.0687], ["C", 0.6667, 0.5, 0.0687], ["C", 0.8333, 0.8333, 0.0687], ["C", 0.6667, 1.0, 0.0687], ["C", 0.8333, 0.3333, 0.0687], ["C", 0.0, 0.6667, 0.0687], ["C", 0.0, 0.1667, 0.0687], ["Si", 0.1667, 0.5, 0.1101], ["Si", 0.3333, 0.8333, 0.1101], ["Si", 0.1667, 1.0, 0.1101], ["Si", 0.3333, 0.3333, 0.1101], ["Si", 0.5, 0.6667, 0.1101], ["Si", 0.5, 0.1667, 0.1101], ["Si", 0.6667, 0.5, 0.1101], ["Si", 0.8333, 0.8333, 0.1101], ["Si", 0.6667, 1.0, 0.1101], ["Si", 0.8333, 0.3333, 0.1101], ["Si", 0.0, 0.6667, 0.1101], ["Si", 0.0, 0.1667, 0.1101], ["C", 0.1667, 0.6667, 0.1239], ["C", 0.3333, 0.0, 0.1239], ["C", 0.1667, 0.1667, 0.1239], ["C", 0.3333, 0.5, 0.1239], ["C", 0.5, 0.8333, 0.1239], ["C", 0.5, 0.3333, 0.1239], ["C", 0.6667, 0.6667, 0.1239], ["C", 0.8333, 0.0, 0.1239], ["C", 0.6667, 0.1667, 0.1239], ["C", 0.8333, 0.5, 0.1239], ["C", 0.0, 0.8333, 0.1239], ["C", 0.0, 0.3333, 0.1239], ["Si", 0.1667, 0.6667, 0.1652], ["Si", 0.3333, 0.0, 0.1652], ["Si", 0.1667, 0.1667, 0.1652], ["Si", 0.3333, 0.5, 0.1652], ["Si", 0.5, 0.8333, 0.1652], ["Si", 0.5, 0.3333, 0.1652], ["Si", 0.6667, 0.6667, 0.1652], ["Si", 0.8333, 0.0, 0.1652], ["Si", 0.6667, 0.1667, 0.1652], ["Si", 0.8333, 0.5, 0.1652], ["Si", 0.0, 0.8333, 0.1652], ["Si", 0.0, 0.3333, 0.1652], ["C", 1.0, 0.5, 0.1789], ["C", 0.1667, 0.8333, 0.1789], ["C", 0.0, 0.0, 0.1789], ["C", 0.1667, 0.3333, 0.1789], ["C", 0.3333, 0.6667, 0.1789], ["C", 0.3333, 0.1667, 0.1789], ["C", 0.5, 0.5, 0.1789], ["C", 0.6667, 0.8333, 0.1789], ["C", 0.5, 1.0, 0.1789], ["C", 0.6667, 0.3333, 0.1789], ["C", 0.8333, 0.6667, 0.1789], ["C", 0.8333, 0.1667, 0.1789], ["Si", 1.0, 0.5, 0.2203], ["Si", 0.1667, 0.8333, 0.2203], ["Si", 0.0, 0.0, 0.2203], ["Si", 0.1667, 0.3333, 0.2203], ["Si", 0.3333, 0.6667, 0.2203], ["Si", 0.3333, 0.1667, 0.2203], ["Si", 0.5, 0.5, 0.2203], ["Si", 0.6667, 0.8333, 0.2203], ["Si", 0.5, 1.0, 0.2203], ["Si", 0.6667, 0.3333, 0.2203], ["Si", 0.8333, 0.6667, 0.2203], ["Si", 0.8333, 0.1667, 0.2203], ["C", 0.1667, 0.6667, 0.2341], ["C", 0.3333, 0.0, 0.2341], ["C", 0.1667, 0.1667, 0.2341], ["C", 0.3333, 0.5, 0.2341], ["C", 0.5, 0.8333, 0.2341], ["C", 0.5, 0.3333, 0.2341], ["C", 0.6667, 0.6667, 0.2341], ["C", 0.8333, 0.0, 0.2341], ["C", 0.6667, 0.1667, 0.2341], ["C", 0.8333, 0.5, 0.2341], ["C", 0.0, 0.8333, 0.2341], ["C", 0.0, 0.3333, 0.2341], ["H", 0.1667, 0.6667, 0.2575], ["H", 0.3333, 0.0, 0.2575], ["H", 0.1667, 0.1667, 0.2575], ["H", 0.3333, 0.5, 0.2575], ["H", 0.5, 0.8333, 0.2575], ["H", 0.5, 0.3333, 0.2575], ["H", 0.6667, 0.6667, 0.2575], ["H", 0.8333, 0.0, 0.2575], ["H", 0.6667, 0.1667, 0.2575], ["H", 0.8333, 0.5, 0.2575], ["H", 0.0, 0.8333, 0.2575], ["H", 0.0, 0.3333, 0.2575], ["Si", 0.8373, 0.8327, 0.9462], ["Si", 0.3027, 0.3949, 0.7014], ["O", 0.5785, 0.8247, 0.8784], ["O", 0.2489, 0.4615, 0.6759], ["Si", 0.3622, 0.1741, 0.7955], ["Si", 0.1625, 0.0368, 0.9404], ["Si", 0.1135, 0.9219, 0.7727], ["Si", 0.9641, 0.3314, 0.9502], ["N", 0.9959, 0.9945, 0.7652], ["B", 0.2311, 0.5033, 0.9486], ["Si", 0.1302, 0.663, 0.747], ["N", 0.857, 0.1753, 0.8617], ["Si", 0.0017, 0.8677, 0.8343], ["B", 0.919, 0.9282, 0.6673], ["Si", 0.9824, 0.4974, 0.6949], ["N", 0.4318, 0.5345, 0.7231], ["N", 0.6511, 0.4486, 0.9186], ["O", 0.6883, 0.1848, 0.7528], ["N", 0.4283, 0.3342, 0.6873], ["O", 0.2993, 0.1333, 0.9623], ["N", 0.5248, 0.7857, 0.8245], ["Si", 0.4781, 0.3374, 0.6491], ["Si", 0.9494, 0.6019, 0.8819], ["Si", 0.6692, 0.0312, 0.65], ["Si", 0.8254, 0.6497, 0.6725], ["O", 0.6675, 0.8844, 0.6355], ["O", 0.2666, 0.0695, 0.7684], ["N", 0.3369, 0.7, 0.638], ["Si", 0.6754, 0.7431, 0.8891], ["N", 0.4456, 0.9243, 0.8592], ["Si", 0.8837, 0.2683, 0.8288], ["N", 0.008, 0.2126, 0.8176], ["Si", 0.4383, 0.6216, 0.8051], ["N", 0.8419, 0.8476, 0.9075], ["O", 0.651, 0.2245, 0.888], ["N", 0.1959, 0.8568, 0.6367], ["O", 0.2477, 0.8246, 0.9669], ["O", 0.0679, 0.542, 0.8784], ["Si", 0.284, 0.2652, 0.8911], ["N", 0.1552, 0.3125, 0.8753], ["Si", 0.4972, 0.9863, 0.7053], ["O", 0.2346, 0.0353, 0.6814], ["O", 0.6183, 0.4, 0.7326], ["N", 0.0155, 0.0123, 0.8551], ["O", 0.4848, 0.4807, 0.6353], ["Si", 0.8559, 0.9533, 0.7886], ["B", 0.2649, 0.8546, 0.9379], ["N", 0.8372, 0.8253, 0.8126], ["O", 0.3438, 0.1935, 0.6341], ["Si", 0.1697, 0.3217, 0.7986], ["N", 0.1978, 0.2176, 0.7179], ["B", 0.7608, 0.1092, 0.757], ["N", 0.2548, 0.5017, 0.8095], ["Si", 0.0965, 0.4204, 0.8944], ["O", 0.1035, 0.276, 0.6351], ["Si", 0.7787, 0.1873, 0.8944], ["N", 0.7003, 0.8635, 0.9612], ["O", 0.2296, 0.7322, 0.8299], ["Si", 0.013, 0.9308, 0.8878], ["N", 0.8648, 0.1154, 0.7349], ["O", 0.3638, 0.8802, 0.6844], ["O", 0.9626, 0.3387, 0.6845], ["O", 0.7304, 0.2675, 0.8214], ["N", 0.5633, 0.8806, 0.7234], ["Si", 0.1158, 0.926, 0.6581], ["O", 0.2843, 0.6893, 0.7343], ["O", 0.2156, 0.5176, 0.9192], ["O", 0.5566, 0.6325, 0.9113], ["N", 0.1504, 0.0901, 0.9056], ["Si", 0.8048, 0.5114, 0.9435], ["N", 0.6573, 0.0712, 0.6859], ["N", 0.006, 0.7813, 0.8676], ["N", 0.0088, 0.9828, 0.6396], ["Si", 0.311, 0.9098, 0.8222], ["Si", 0.4968, 0.9264, 0.8953], ["N", 0.7867, 0.474, 0.8656], ["O", 0.8154, 0.6493, 0.6365], ["N", 0.12, 0.8771, 0.8087], ["Si", 0.5703, 0.24, 0.7467], ["O", 0.6834, 0.3605, 0.965], ["Si", 0.0183, 0.1725, 0.8549], ["N", 0.8212, 0.6705, 0.9614], ["Si", 0.975, 0.3047, 0.6496], ["Si", 0.044, 0.1543, 0.7427], ["O", 0.9972, 0.5272, 0.7298], ["Si", 0.2019, 0.5674, 0.6576], ["Si", 0.569, 0.4928, 0.7112], ["O", 0.8597, 0.5201, 0.6806], ["O", 0.3192, 0.6266, 0.9639], ["Si", 0.7046, 0.652, 0.8237], ["N", 0.5058, 0.0045, 0.6349], ["N", 0.0483, 0.4788, 0.6356], ["O", 0.1077, 0.806, 0.7483], ["O", 0.1116, 0.2952, 0.7649], ["N", 0.5053, 0.511, 0.9642], ["N", 0.682, 0.6226, 0.6908], ["N", 0.6601, 0.032, 0.9152], ["Si", 0.1436, 0.5795, 0.8126], ["O", 0.6232, 0.3342, 0.6372], ["O", 0.6926, 0.676, 0.8588], ["Si", 0.7457, 0.0017, 0.7069], ["O", 0.7784, 0.5573, 0.8125], ["O", 0.1154, 0.615, 0.7801], ["O", 0.1739, 0.8967, 0.9269], ["O", 0.424, 0.9304, 0.7939], ["N", 0.4492, 0.1139, 0.7212], ["O", 0.3514, 0.3624, 0.9206], ["Si", 0.3217, 0.1572, 0.705], ["Si", 0.8098, 0.4443, 0.8299], ["N", 0.8441, 0.9778, 0.6827], ["N", 0.8179, 0.1778, 0.6348], ["Si", 0.353, 0.8639, 0.6493], ["O", 0.3629, 0.0864, 0.8244], ["N", 0.1331, 0.3621, 0.9625], ["N", 0.002, 0.9769, 0.9599], ["N", 0.9507, 0.4746, 0.9623], ["O", 0.1402, 0.6249, 0.6834], ["N", 0.4458, 0.3061, 0.8751], ["N", 0.9761, 0.4551, 0.8247], ["O", 0.3763, 0.8585, 0.9213], ["O", 0.287, 0.2697, 0.8039], ["O", 0.9264, 0.6007, 0.9165], ["Si", 0.5173, 0.4826, 0.9295], ["B", 0.513, 0.8427, 0.852], ["O", 0.8297, 0.1659, 0.965], ["Si", 0.6638, 0.0017, 0.9522], ["N", 0.7271, 0.0053, 0.7824], ["Si", 0.4447, 0.7019, 0.7365], ["Si", 0.6215, 0.3619, 0.8857], ["N", 0.9347, 0.3016, 0.9136], ["O", 0.5428, 0.554, 0.8106], ["Si", 0.5437, 0.8781, 0.792], ["N", 0.9637, 0.8231, 0.6787], ["N", 0.4873, 0.7187, 0.7728], ["O", 0.5167, 0.2596, 0.779]]}, "definitions": "The barrier for holes is the channel's valence edge less the insulator's, and that for electrons is the insulator's conduction edge less the channel's. By our own rule, the glass's valence edge passes over one filled level for every 20 anions, which in oxides usually puts it 0.2 to 0.7 eV under the highest, and with nitrogen can put it further. Its conduction edge passes over up to as many empty levels that are spread over fewer than ten atoms.", "run_times": ["r²SCAN and HSE06 on the channel's crystal (8 atoms): 8 s on 16 vCPUs (Intel Xeon).", "melt, quench and vibrations of the glass with PET-MAD, 6 runs (128 atoms): 1,147 to 2,324 s each on 4 vCPUs (AMD EPYC, Intel Xeon).", "r²SCAN relaxation of the glass in the DFT code, 6 runs (128 atoms): 205 to 274 s each on 16 vCPUs (AMD EPYC, Intel Xeon).", "levels of the glass in the DFT code, once with HSE06 and twice with dielectric-dependent PBE0, 6 runs (128 atoms): 194 to 279 s each on 16 vCPUs (AMD EPYC, Intel Xeon).", "melt and quench of the insulator on the channel with PET-MAD, 10 runs (303 atoms): 920 to 2,549 s each on 16 vCPUs (AMD EPYC, Intel Xeon).", "r²SCAN relaxation of the stack in the DFT code, 10 runs (399 atoms): 136 to 517 s each on 16 vCPUs (AMD EPYC, Intel Xeon)."]}